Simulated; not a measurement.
{"formula": "CrCl2", "space_group": "Pnnm", "property": "relaxed structure and formation energy", "method": {"name": "r²SCAN+U (U = 1 eV on Cr)", "program": "dft", "known_error": "On oxides and halides with a U in our tests, it missed measured formation enthalpies by 0.03 eV per atom and volumes by 1% on average. Its competing phases and elements may have used one too. Put on one zero, their energies agreed within 0.13 meV per atom in nine of ten, but about one magnetic run in fifty ended in another state."}, "notes": ["A learned potential took the relaxation's first steps, and DFT finished it. No distortion of lower symmetry was looked for, except any that an order of spins or orbitals brings, so the crystal may be unstable against one.", "The hull is built from a list of measured and predicted phases of these elements, in the same method. Most of those were relaxed by a learned potential and then loosely by DFT, which in a few left the potential's cell as it was.", "The energies of the metals with a U, and of O₂, F₂ and Cl₂, each have a shift that is fitted to measured formation enthalpies.", "The formation energy is relative to Cr's fitted energy and Cl₂'s fitted energy.", "Its gap is called direct or indirect in the zone of the magnetic cell, which is twice as large as the crystal's primitive cell and folds its bands.", "In our tests on five chlorides and bromides, the gap in r²SCAN with a U was up to 1.5 eV too narrow.", "r²SCAN+U can choose the wrong magnetic order, or give one to a crystal that really has none."], "caution": "Some of these results are doubtful; see the notes after them.", "values": {"formation_energy_eV_per_atom": -1.349, "energy_above_hull_meV_per_atom": 0, "band_gap_eV": 1.9, "gap_is_direct": false, "least_direct_gap_eV": 1.99, "density_g_per_cm3": 2.9, "volume_Å3_per_atom": 23.47, "magnetic_order": "antiferromagnetic", "kind_of_order_is_decided_in_this_method": true, "net_moment_μB_per_formula_unit": 0.0, "dimensions_of_bonding": 3, "is_polar": false, "nearest_neighbours_Å": {"Cr–Cl": 2.39}, "neighbours": {"Cr": "6 Cl (4 at 2.39 and 2 at 2.94 Å) [CrCl₆ octahedron, uneven bonds, angles 87 to 93°]", "Cl": "3 Cr (2 at 2.39 and 1 at 2.94 Å, the nearest two 93° apart)"}, "shortest_distances_of_other_pairs_Å": {"Cr–Cr": 3.47}, "lowest_mixture_of_other_formulas": [{"formula": "CrCl3", "space_group": "R-3", "share_of_atoms": 0.889, "formation_energy_eV_per_atom": -1.42, "structure_is_from": "the Materials Project"}, {"formula": "Cr", "share_of_atoms": 0.111}], "energy_above_that_mixture_meV_per_atom": -87}, "measured": ["Measured at an unlisted temperature: a = 5.957 Å, b = 6.621 Å and c = 3.480 Å (Tracy et al., Acta Crystallographica 14, 927, 1961; COD 2310476). The relaxed volume is 2.6% larger. In the measured cell, the relaxed fractional coordinates put every atom within 0.04 Å of its measured place.", "The measured enthalpy of formation is −1.371 eV per atom, at 298 K, by electromotive force measurements, taken here to be of the form with space group Pnnm (quoted by Tiwari et al., Nuclear Science and Engineering, 2023).", "The measured magnetic order is antiferromagnetic, at 4.2 K, by neutron diffraction, on a powder (Cable et al., Physical Review, 1960).", "The measured melting point is 1093 K, from cooling curves (quoted by Tiwari et al., Nuclear Science and Engineering, 2023).", "The measured heat capacity is 23.73 J/(K·mol of atoms), at 298 K (quoted by the CRC Handbook of Chemistry and Physics, 2000).", "The measured standard entropy is 38.44 J/(K·mol of atoms), at 298.15 K, from the measured heat capacity (Stout and Chisholm, The Journal of Chemical Physics, 1962).", "A measured enthalpy of formation is usually for about 298 K, and from the elements in their standard states. It includes zero-point motion and the heat that the compound and its elements take up from 0 K, which a calculated formation energy leaves out.", "A real order can be non-collinear, or repeat over a longer distance than any of the few arrangements that are calculated.", "Measured: density 2.88 g/cm³ (298 K).", "Measured: formation enthalpy -395.4 kJ/mol (orthorhombic, 298 K).", "Measured: volume 22.88 Å³/atom (diffraction)."], "structure": {"cell": {"a": 6.046, "b": 6.71, "c": 3.472}, "sites": [["Cr", "2a", 0, 0, 0], ["Cl", "4g", 0.2765, 0.3607, 0]], "relaxed_in": "r²SCAN+U (U = 1 eV on Cr)", "before_relaxation": {"source": "a measured one from the Crystallography Open Database", "space_group": "Pnnm", "cell": {"a": 5.957, "b": 6.621, "c": 3.48}, "sites": [["Cr", "2a", 0, 0, 0], ["Cl", "4g", 0.27, 0.359, 0]]}}, "notes_on_the_results": {"notes": ["Through its 6 Cl, Cr shares edges with 2 Cr, and corners with 8 Cr (Cr–Cl–Cr 130°).", "Another structure of this formula, one built by analogy in space group Cmc2_1, lies 3 meV per atom below the crystal, which counts as a tie, and its volume is about 4% larger.", "The lowest calculated mixture of competing phases rests on the fitted energy of Cr, with which that metal's compounds are usually off by 0.1 eV for each of its atoms, and seldom by over 0.3. Alloys and other metal-rich compounds of Cr are left out in r²SCAN+U, and one of them might lower the mixture.", "In its magnetic order, a distortion strains the crystal by up to 0.6%, which is averaged out in the structure that is given.", "Occupations of the d shells' natural orbitals, out of 1 for each spin, with U = 1 eV on Cr: Cr, majority 0.99 × 3, 0.97, 0.29 and minority 0.18, 0.07, 0.05, 0.04 × 2.", "The electrons with a U may settle in several states, and this is the lowest that a search found in this cell."]}, "run_times": {"relaxation_and_ground_state": ["r²SCAN+U single point, 20 runs (spin-polarised): from 4 s (6 atoms, 60 k-points) to 17 s (24 atoms, 15 k-points, light settings) on 4 vCPUs (AMD EPYC), summing to 3.1 min.", "r²SCAN+U single point, 3 runs (spin-polarised): from 11 s (24 atoms, 20 k-points, light settings) to 39 s (12 atoms, 128 k-points) on 16 vCPUs, summing to 62 s.", "r²SCAN+U search for the lowest filling of the orbitals, 2 runs (spin-polarised, light settings): 4 s (12 atoms, 12 k-points) and 7 s (6 atoms, 45 k-points) on 4 vCPUs (AMD EPYC).", "r²SCAN+U relaxation (6 atoms, 60 k-points, spin-polarised, 7 steps): 13 s on 4 vCPUs (AMD EPYC).", "r²SCAN+U relaxation, 6 runs (spin-polarised): from 6 s (6 atoms, 270 k-points, 2 steps) to 15 s (12 atoms, 160 k-points, 2 steps) on 16 vCPUs, summing to 60 s.", "r²SCAN+U single point with band energies, 3 runs (12 atoms, 128 k-points, spin-polarised): from 9 s (bands at 15 k-points) to 21 s (bands at 87 k-points) on 16 vCPUs (Intel Xeon), summing to 41 s.", "Together these used 57 vCPU-minutes."]}}